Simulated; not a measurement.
{"formula": "Cs4KNaSb2", "space_group": "P-6m2", "property": "electric field gradients and quadrupole couplings", "method": {"name": "r²SCAN+rVV10", "program": "dft", "known_error": "In our tests on 74 crystals, 83 quadrupole couplings of various elements lay typically 10% from the measured ones, and within 25% four times in five, though small ones can be far off."}, "notes": ["The gradients are for atoms at rest. Vzz is the tensor's principal value of largest size. A coupling is the size of eQVzz/h, for the isotope's tabulated quadrupole moment Q (Stone, IAEA, INDC(NDS)-0833, 2021). A site's number counts its element's sites in the structure's order.", "Spin–orbit coupling is left out, which can move the gradients at and beside Sb. In our tests it moved some heavy elements' by next to nothing, and Bi's in Bi₂Se₃ by over half.", "The remaining notes are on the crystal's structure and ground state.", "Without spin–orbit coupling, a narrow gap in r²SCAN+rVV10 of a compound of Sb, Te, Hg or Tl can be too wide as well as too narrow."], "structure": {"cell": {"a": 5.997, "c": 12.056}, "sites": [["Cs", "2g", 0, 0, 0.3358], ["Cs", "2h", "1/3", "2/3", 0.1654], ["K", "1e", "2/3", "1/3", 0], ["Na", "1f", "2/3", "1/3", 0.5], ["Sb", "1a", 0, 0, 0], ["Sb", "1d", "1/3", "2/3", 0.5]], "relaxed_in": "r²SCAN+rVV10", "starting_structure": "a calculated one from the Open Quantum Materials Database"}, "values": {"sites": {"Cs1": {"Vzz_1e21_V_per_m2": -2.98, "asymmetry": 0.0, "isotope": "133Cs", "quadrupole_coupling_size_MHz": 0.247, "highest_NQR_line_MHz": 0.053}, "Cs2": {"Vzz_1e21_V_per_m2": -3.87, "asymmetry": 0.0, "isotope": "133Cs", "quadrupole_coupling_size_MHz": 0.321, "highest_NQR_line_MHz": 0.069}, "K": {"Vzz_1e21_V_per_m2": 4.42, "asymmetry": 0.0, "isotope": "39K", "quadrupole_coupling_size_MHz": 6.44, "highest_NQR_line_MHz": 3.22}, "Na": {"Vzz_1e21_V_per_m2": 1.47, "asymmetry": 0.0, "isotope": "23Na", "quadrupole_coupling_size_MHz": 3.69, "highest_NQR_line_MHz": 1.85}, "Sb1": {"Vzz_1e21_V_per_m2": 4.45, "asymmetry": 0.0, "Vzz_axis": "along c", "isotope": "121Sb", "quadrupole_coupling_size_MHz": 58.5, "highest_NQR_line_MHz": 17.5}, "Sb2": {"Vzz_1e21_V_per_m2": -8.11, "asymmetry": 0.0, "Vzz_axis": "along c", "isotope": "121Sb", "quadrupole_coupling_size_MHz": 106, "highest_NQR_line_MHz": 31.9}}}, "ground_state": {"method": "r²SCAN+rVV10", "program": "dft", "energy_above_hull_meV_per_atom": 20, "magnetic_order": "none"}, "notes_on_the_results": {"notes": ["By Löwdin's projections, Sb1's p orbital along the axis of Vzz holds 1.36 electrons, and the two across it 1.41 each on average; Sb2's p orbital along the axis of Vzz holds 1.38 electrons, and the two across it 1.35 each on average. These counts move charge from anions to cations, so they compare only between sites with like neighbours, and to about 0.03 electron. In our tests an imbalance of under 0.2 electron followed the gradient poorly."]}, "run_times": {"this_property": ["r²SCAN+rVV10 single point with electric field gradients (8 atoms, 147 k-points): 24 s on 4 vCPUs (Intel Xeon).", "r²SCAN+rVV10 single point (8 atoms, 147 k-points): 49 s on 4 vCPUs (Intel Xeon).", "Together these used 4.9 vCPU-minutes."]}}